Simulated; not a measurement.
{"formula": "Y2O3", "space_group": "Ia-3", "property": "point defect", "of": {"defect": "Sr on Y's site", "site": ["Y", "8a", 0, 0, 0]}, "method": {"name": "HSE06 supercell at one k-point, with the atoms relaxed from where r²SCAN left them after a search in PBEsol, and corrected for its size, with r²SCAN's changes of energy in a larger supercell of 160 atoms", "program": "VASP 6.6.1, with our DFT code for the band gap and the permittivities, and pydefect 0.10.1 for the correction", "known_error": "Only two deep acceptors' levels were checked, which were 0.06 and 0.13 eV deeper than measured; it binds localised holes less deeply than our study in r²SCAN, by up to 2 eV in the widest gaps; those tests had no larger supercell and no relaxation in the hybrid. This method failed a later check on impurities of many sorts, though it would have passed without the cases in Ge. It missed 11 of 52 measured levels, and we allowed at most a fifth. With each missed one put at a band edge, it was off by 17% of the gap on average, and a guess of mid-gap by 24%. That leaves out 54 more, which it hadn't settled or hadn't been run for. Of the 33 in hosts other than Ge it missed 2, and was off by 9%, against that guess's 24%."}, "notes": ["This Sr has no valence electron left to give once the defect's charge is −1, so at +1 the further holes are on the host's atoms. Only the nearest neighbours are listed, so longer bonds may be left out. An element's sites are numbered in the order in which the structure lists them.", "The remaining notes are on the crystal's structure and ground state.", "The gap in r²SCAN is typically 20 to 30% too narrow, by our tests."], "caution": "Some of these results are doubtful; see the notes after them.", "values": {"host_band_gap_eV": 5.65, "stable_charges": [1, 0, -1], "further_charges_may_be_stable": true, "transition_levels": [{"charges": "+1/0", "above_valence_band_eV": 0.17, "below_conduction_band_eV": 5.48}, {"charges": "0/-1", "above_valence_band_eV": 0.65, "below_conduction_band_eV": 5.0}], "capture_of_a_carrier": {"charge_before": 0, "captures": "electron", "zero_phonon_line_eV": 5.0, "relaxation_energy_eV": 1.2, "mean_phonon_energy_meV": 48, "huang_rhys_factor": 24.8, "classical_barrier_to_nonradiative_capture_eV": 3.01, "emission_peak_if_radiative_eV": 3.8, "emission_width_at_300_K_eV": 0.66}}, "structure": {"cell": {"a": 10.61}, "sites": [["Y", "8a", 0, 0, 0], ["Y", "24d", 0.2826, 0, 0.25], ["O", "48e", 0.0983, 0.1408, 0.6299]], "relaxed_in": "r²SCAN", "starting_structure": "a measured one from the Crystallography Open Database"}, "ground_state": {"method": "r²SCAN", "program": "our DFT code", "energy_above_hull_meV_per_atom": 0, "magnetic_order": "none"}, "notes_on_the_results": {"notes": ["Charges from +1 to −1 were calculated, in a supercell of 80 atoms whose images lie 10.6 Å apart. There, at one mean-value k-point, away from Γ, VASP relaxed 44 defect structures with PBEsol, and then, with r²SCAN, the best at each charge that the defect held. A relaxation stops, often at its first step in the second functional, once it is predicted to gain under 4 meV more in the first or 8 meV in the second, and that gain is counted. One that runs out of steps may have up to 50 meV left. The size correction (after Kumagai and Oba) uses a static permittivity of 12.8. Each of two sites of Y had its own search through the charges. The numbers here are for the site Y1, on which the defect costs least in r²SCAN, to within 0.05 eV, at a charge of 0.", "VASP then relaxed the perfect cell and three of the defect's structures in HSE06, on the same lattice. The perfect cell's atoms moved by up to 0.01 Å, which gained 0.01 eV, and the defect's structures were given the same moves beforehand. The valence-band top is the perfect cell's highest level, moved by r²SCAN's step from its k-point to the true top, and the gap of 5.7 eV is HSE06's by our DFT code.", "With r²SCAN, VASP also relaxed the states that are stable or nearly so in a larger supercell, of 160 atoms whose images lie 15.0 Å apart, and corrected them likewise. That changed their energies by +0.01 eV at 0 and 0.00 eV at −1. HSE06 wasn't run in that cell, and its energies at those charges are given the same changes.", "As the Fermi level rises through the gap, the defect's charge goes from +1 to 0, then −1. (+1/0) lies 0.17 eV above the valence-band top and 5.48 eV below the conduction-band bottom. (0/−1) lies 0.65 eV above the valence-band top and 5.00 eV below the conduction-band bottom.", "Counting from the valence-band top, the study from r²SCAN's energies, in the same gap, has (0/−1) at 1.03 eV. That study's energy at a charge of 0 isn't plain r²SCAN's, whose self-interaction tends to spread a carrier. The trapped hole's energy is taken from its orbital, as calculated in the same structure without that carrier.", "At a charge of −1, it has 6 O at 2.47 Å, where Y had 6 O at 2.29 Å. At a charge of 0, with one unpaired electron and 63% of the atoms' spin on one O, it has 6 O at 2.42 to 2.59 Å, where Y had 6 O at 2.29 Å. At a charge of +1, it has 6 O at 2.36 to 2.53 Å, where Y had 6 O at 2.29 Å, and lies 0.4 Å off the site, and one O atom has moved 1.5 Å off its site, and two O have formed a bond of 1.50 Å.", "The defect's own relaxation in HSE06 gained 0.02 eV at +1, 0.01 eV at 0 and 0.00 eV at −1. With self-interaction taken out, the study in r²SCAN traps a hole 1.03 eV from the valence-band top, at a charge of 0. Methods can differ by half an eV or more on such a carrier, even on one structure.", "At a charge of 0 the defect can capture an electron from the conduction-band bottom, which frees 5.00 eV. The atoms then move, by 2.7 amu^½ Å in mass-weighted distance, and give 1.20 eV to phonons, so the emission peaks at 3.80 eV. Of that relaxation, 0.32 eV is the correction for the cell's size, mostly for the ions' polarisation beyond it. The motion and its forces are only those within the cell. By the forces that set off that motion, the phonons' mean energy is 48 meV, and so the Huang–Rhys factor is 25. That makes the band 0.57 eV wide at half its height in the cold, and 0.66 eV at 300 K. The two states' parabolas cross 3.0 eV up, which is the classical barrier to capture without light. Any error in HSE06's gap passes into these energies. Stiff modes rule the phonons' mean energy, so the Huang–Rhys factor is a lower bound. In our one test, HSE06 put the emission of C in GaN 0.6 eV too low.", "The levels on the other site are only for information, and are from r²SCAN's energies in the first supercell, counted from HSE06's valence-band top. On Y2 it costs 0.11 eV more in mid-gap, and has (+1/0) unsettled at 0.22 eV; (0/−1) at 1.07 eV.", "No starting structure put a second hole into the first one's distortion, so a state with two may lie lower than any here, which would deepen its level or add one.", "In the study in r²SCAN, the last hole at a charge of +1 is bound hardly more deeply, if at all, than one that traps itself in the perfect crystal, which gains 0.51 eV with its self-interaction avoided. So it may belong or pass to the host, and that charge may not be stable. HSE06 often makes so wide a gap too narrow, by a few tenths of an eV or, in the widest, by over 2 eV, so levels may lie further from one edge or both than is given, and one just inside the true gap may be missed.", "The functionals r²SCAN, HSE06 and DD-RSH-CAM agree that this defect can turn negative (an acceptor level), but not on whether it can also turn positive (a donor level): in r²SCAN it is stable at a charge of 0 and −1; in HSE06 and DD-RSH-CAM at +1, 0 and −1. A level counts here however deep it is, and needn't dope the crystal. Further charges may be stable in each. Of the levels that can be compared, (0/−1) differs most: r²SCAN, HSE06 and DD-RSH-CAM put it 18%, 12% and 28% of the way up their gaps, and differ by 16% of the gap. These results aren't independent: each hybrid starts from r²SCAN's structures and spins and tries no other charge, and r²SCAN takes HSE06's band edges.", "Across a series of dopants on Y's site in this crystal, r²SCAN, HSE06 and DD-RSH-CAM mostly agree on the trend of the levels that all three give as values. Among 10 dopants, 11 pairs of those levels have the same charges and lie at least 5% of the gap apart in some functional, and all three put 9 of these pairs in the same order. That leaves out any level that one of them doesn't settle, on which they may agree less. On whether a dopant can turn positive, negative, both or neither anywhere in the gap, they agree for 6 of the 8 whose stable charges all three give.", "The remaining notes are on the crystal's structure and ground state.", "Only estimates put some other structures of this formula higher, so one may still be lower. They rest partly on a stored DFT result in ABINIT's r²SCAN, shifted by a fit to the scale of our DFT code's r²SCAN, and partly on structures that a learned potential relaxed, and DFT didn't."]}, "run_times": {"this_property": ["Our DFT code, r²SCAN single point (40 atoms, 3×3×3 k-mesh): 11 s on 4 vCPUs (Intel Xeon 6975P-C).", "Our DFT code, HSE06 single point with band energies (40 atoms, 2×2×2 k-mesh, bands at 2 k-points): 1.7 min on 16 vCPUs (AMD EPYC).", "Our DFT code, r²SCAN single point with band energies (40 atoms, 32 k-points, bands at 4 k-points): 79 s on 4 vCPUs (AMD EPYC 7R43).", "Our DFT code, r²SCAN DFPT Γ-point phonons, permittivity and Born charges with their ground state (40 atoms, 3×3×3 k-mesh, further k-points of its own for the field's response): 6 s on one H100 GPU.", "pydefect, finite-size charge corrections, 63 runs: 2 to 5 s each on 4 vCPUs, summing to 2.6 min.", "Its runs, timed or not, include those on the perfect crystal, and the semilocal search for the defect's structures."]}}